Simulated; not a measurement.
{"title": "Co-reactant's ligand exchange, on hydroxylated monoclinic HfO₂(-111), with 2.3 terminal OH and 2.3 bridging OH per nm²: first SiH₃(NiPr₂) binds at O–H and loses NiPr₂ as HNiPr₂; and in this step H₂O replaces the grafted group's H with OH, releasing H₂", "sort": "co-reactant's ligand exchange", "process": "Steps of this sort occur in a co-reactant's half-cycle of atomic layer deposition. These molecules and this surface are one of many combinations that were calculated for comparison, and need not be a working process.", "equation": "O–SiH₃* + H₂O → O–SiH₂(OH)* + H₂", "notation": "A star marks what is bound to the surface. The atoms before a grafted atom count the surface's hydrogens that its ligands have taken, and it may be bonded to more. NiPr₂ is diisopropylamido.", "surface": "hydroxylated monoclinic HfO₂(-111), with 2.3 terminal OH and 2.3 bridging OH per nm², carrying the product of O–H* + SiH₃(NiPr₂) → O–SiH₃* + HNiPr₂. Its Si atom is bonded to two O of the face's own", "molecules": ["SiH₃(NiPr₂), (diisopropylamino)silane (DIPAS)", "H₂O, water", "H₂, hydrogen"], "series": [{"series": "on several surfaces: first SiH₃(NiPr₂) binds at X–H and loses NiPr₂ as HNiPr₂; and in this step H₂O replaces the grafted group's H with OH, releasing H₂", "what_changes": "the surface", "here": "hydroxylated monoclinic HfO₂(-111), with 2.3 terminal OH and 2.3 bridging OH per nm²"}], "method": {"slab": "The slab was cut from the bulk crystal, with 3 trilayers, of which the lowest is held. Water was split on it, at places that were sought with the learned potential PET-MAD and ranked in r²SCAN+rVV10. Its back has the same ending, which is held too. The cell has r²SCAN+rVV10's own lattice constants. A terminal OH can lean over to bridge two Hf at almost no change of energy, so an adsorbate can move it. On the like face of ZrO₂ every OH is bridging. For this record DFT relaxed all but the 45 held atoms of the slab's 129 (Hf₃₆SiH₁₄O₇₈), in a periodic cell of 11.87 by 12.09 Å at 114° (1.31 nm²) that is 25 Å high. Any DFT that went into making the slab beforehand, as for its lattice constants, was done in our DFT code, another plane-wave PAW code.", "dft": "Plane-wave PAW DFT in VASP 6.6.1, with a cutoff of 500 eV, the Γ point alone, Gaussian smearing of 0.01 eV and a dipole correction. Each gas is one molecule in a box, at the same cutoff. The PAW datasets are VASP's H_GW, Hf_sv_GW, O_GW_new and Si, whose projectors are applied in real space on slabs. Structures were converged on r²SCAN+rVV10's own forces, to 0.03 eV/Å unless a doubt says otherwise, by our optimiser, in which a learned potential only chooses the next point. Each energy is then a single point from a fresh start, with its total moment held at a whole number. Where a closed shell on a slab had orbitals that polarise easily, or a narrow gap, a start with opposed moments was tried too, and a triplet if that won, if the gap was narrow or, in r²SCAN+rVV10, if one atom had filled and empty levels close together. A molecule with a small gap was tried at other total moments. Other methods began from r²SCAN+rVV10's moments, and on a slab kept an open shell's total. The lowest state is given, and that search can miss a lower one. The values in HSE06-D3(BJ), rev-vdW-DF2 and RPBE are such single points on r²SCAN+rVV10's structures, and not those methods' own minima or saddles. RPBE has no dispersion term, so can put a state that dispersion binds, as it does a large adsorbed molecule, far too high. Short launches in RPBE start each run, seed its spins, and print the charges of r²SCAN+rVV10's orbitals, which they then hold still. Their energies and forces, of which VASP can warn, aren't used.", "search": "Paths were searched with the potential PET-MAD (PET-MAD-S 1.6, learned from r²SCAN without spin), with D3(BJ) added. From 8 choices of reacting atoms it relaxed 197 poses with the bonds half made, tried to climb from 32 of them to saddles, and drove the bonds from 20 other starts, and found 33 paths, repeats included. The choices were of these sorts: at the grafted Si, with the molecule's hydrogen going straight to the H; at the grafted Si, with the molecule's proton passed on by an OH bonded to two Hf; at the grafted Si, with the molecule's proton passed on by an OH bonded to one Hf. A second learned potential made 161 further searches for saddles and relaxed 200 poses of the adsorbed gas. The path that is given began as the second potential's proposal. 8 of the lowest paths were then tried in DFT. The record gives one that runs downhill from the gas if there is one, and otherwise the lowest, preferring those without side reactions. Each saddle has a negative curvature in DFT, and was followed down on both sides. A lower path, or another reaction altogether, may exist. Any barrier between the gas and the path's start wasn't searched for in DFT.", "zero_point_terms": "They are harmonic, from the vibrations of 11 atoms at and around the reacting bonds, with all the others held. Each is for r²SCAN+rVV10's own states, and needn't suit a method whose value is between others. DFT's are from central differences of 0.03 Å, which soften the turning of an X–H, so that a free H₂'s or HF's reads up to about 200i cm⁻¹. "}, "known_errors": ["This sort of step missed our check against measurements. Against 4 measured apparent activation energies, of silanes with silica's OH and of water with Al–CH₃, with zero-point terms added, r²SCAN+rVV10 was off by 0.27 eV on average (31% of their mean size), and too low in 2. On the same structures the error was 0.26 eV (30%) in HSE06-D3(BJ), 0.28 eV (33%) in rev-vdW-DF2, 0.48 eV (56%) in RPBE. Of 5 differences over 0.3 eV between those cases, r²SCAN+rVV10 had the right sign in 3, and was off by 0.45 eV (55%) on average. One reference was measured in supercritical CO₂, and one is our slope through two measured rates. No barrier of a metal precursor, or on a nitride, was checked. As a rough test of energies, one molecule's ligand exchanges in r²SCAN+rVV10 released this share of a whole cycle's measured heat, which includes the film's condensation: 72% for Al₂O₃. These checks, and any counts of repeated searches, are from calculations in our DFT code, another code. On our DFT code's structures for 81 cases, VASP's barriers and energies differed from that code's by a mean 0.016 eV in r²SCAN+rVV10 (1.4% of their mean size), by 0.009 eV or less in HSE06-D3(BJ) and RPBE (under 1%), and by 0.031 eV in rev-vdW-DF2 (3%). In the 38 quickest of 64 cases that were repeated whole, r²SCAN+rVV10's values differed by a median 0.013 eV (1%). But three of those searches ended with another path or site, and had values up to fourfold, or 1.5 eV, apart.", "In 97 random steps of this kind, searched with one potential, a second search with twice the tries found a path more than 0.1 eV lower, or one with no barrier, in 16, where barriers averaged 0.9 eV. Three slower ones hadn't ended, and neither search can find a mechanism that wasn't among its routes.", "In our DFT code, a finer k-mesh moved barriers and reaction energies by under 0.01 eV on average (under 1%), and by 0.17 eV at most.", "Energies are electronic ones, extrapolated to no smearing, with no zero-point, thermal or entropy terms and no spin–orbit coupling. They hold for this slab and coverage, and the slab's size wasn't varied for this case."], "doubts": ["Some of these results are doubtful; see the notes after them."], "reacting_bonds": {"site_and_mechanism": "at the grafted Si, with the molecule's hydrogen going straight to the H", "bonds_to_form": ["H131–H129", "Si126–O130"], "bonds_to_break": ["O130–H131", "Si126–H129"], "bonds_free_to_break_or_stay": ["Hf107–H129"]}, "outcome": "Two saddles were found on the path.", "values": [{"quantity": "barrier", "definition": "The energy of saddle 2 less that of the adsorbed complex. It's the path's largest rise from a minimum to a later saddle. The path itself starts 0.64 eV above the latter, and no barrier between those two was calculated.", "eV": {"r²SCAN+rVV10": 1.12, "HSE06-D3(BJ)": 1.23, "rev-vdW-DF2": 1.03, "RPBE": 1.06}, "agreement": "The slab's 3 methods with dispersion span 0.20 eV, or 18% of r²SCAN+rVV10's value.", "zero_point_term_to_add_eV": {"r²SCAN+rVV10": -0.14}}, {"quantity": "saddle's energy from the gas", "definition": "The energy of saddle 2 less that of the reactants apart. It's negative where the saddle lies below the gas's level.", "eV": {"r²SCAN+rVV10": -0.31, "HSE06-D3(BJ)": -0.09, "rev-vdW-DF2": -0.23, "RPBE": 0.36}, "agreement": "The slab's 3 methods with dispersion agree on the sign, and span 0.22 eV, or 71% of r²SCAN+rVV10's value. RPBE, without dispersion, has the opposite sign to r²SCAN+rVV10.", "zero_point_term_to_add_eV": {"r²SCAN+rVV10": -0.02}}, {"quantity": "reverse barrier", "definition": "The energy of saddle 2 less that of the path's end. It's the largest such rise on the way back from the path's end.", "eV": {"r²SCAN+rVV10": 1.6, "HSE06-D3(BJ)": 1.61, "rev-vdW-DF2": 1.57, "RPBE": 1.61}, "agreement": "The slab's 3 methods with dispersion span 0.04 eV, or 3% of r²SCAN+rVV10's value.", "zero_point_term_to_add_eV": {"r²SCAN+rVV10": 0.02}}, {"quantity": "adsorption energy", "definition": "The energy of the adsorbed complex less that of the reactants apart. It's negative where the gas binds, before it reacts. Only places near the reacting sites were searched.", "eV": {"r²SCAN+rVV10": -1.43, "HSE06-D3(BJ)": -1.32, "rev-vdW-DF2": -1.26, "RPBE": -0.71}, "agreement": "The slab's 3 methods with dispersion agree on the sign, and span 0.17 eV, or 12% of r²SCAN+rVV10's value. RPBE, without dispersion, has the same sign as r²SCAN+rVV10.", "zero_point_term_to_add_eV": {"r²SCAN+rVV10": 0.12}}, {"quantity": "reaction energy", "definition": "The energy of the products apart less that of the reactants apart. It's negative where the step releases energy. The surface after was relaxed from this path's end, and may not be in its lowest form.", "eV": {"r²SCAN+rVV10": -1.73, "HSE06-D3(BJ)": -1.52, "rev-vdW-DF2": -1.65, "RPBE": -1.32}, "agreement": "The slab's 3 methods with dispersion agree on the sign, and span 0.21 eV, or 12% of r²SCAN+rVV10's value. RPBE, without dispersion, has the same sign as r²SCAN+rVV10.", "zero_point_term_to_add_eV": {"r²SCAN+rVV10": -0.12}}, {"quantity": "reaction energy before anything leaves", "definition": "The energy of the path's end less that of the reactants apart.", "eV": {"r²SCAN+rVV10": -1.92, "HSE06-D3(BJ)": -1.7, "rev-vdW-DF2": -1.8, "RPBE": -1.25}, "agreement": "The slab's 3 methods with dispersion agree on the sign, and span 0.22 eV, or 11% of r²SCAN+rVV10's value. RPBE, without dispersion, has the same sign as r²SCAN+rVV10.", "zero_point_term_to_add_eV": {"r²SCAN+rVV10": -0.04}}, {"quantity": "desorption energy of what leaves", "definition": "The energy of the products apart less that of the path's end. It includes the surface's relaxation afterwards, and no barrier to it was searched for.", "eV": {"r²SCAN+rVV10": 0.19, "HSE06-D3(BJ)": 0.19, "rev-vdW-DF2": 0.14, "RPBE": -0.06}, "agreement": "The slab's 3 methods with dispersion agree on the sign, and span 0.05 eV, or 26% of r²SCAN+rVV10's value. RPBE, without dispersion, has the opposite sign to r²SCAN+rVV10.", "zero_point_term_to_add_eV": {"r²SCAN+rVV10": -0.08}}], "rate_constants": {"about": "log₁₀ of rates in s⁻¹ over one saddle at one site, by harmonic transition-state theory. Each takes its method's energies, and r²SCAN+rVV10's quantum vibrations of the atoms that the zero-point terms cover, with those under 50 cm⁻¹ raised to that. The spread is that of the methods with dispersion. It isn't the whole error, since tunnelling, other paths, anharmonic motion and the other atoms' entropy are left out. None is given where a barrier is too low for the theory, or from a molecule that the method binds by under 3kT. They haven't been checked against measurements, and aren't rates of growth or etching.", "tables": [{"of": "From the gas over saddle 2. It's for a free site and an ideal gas at 1 Torr, and holds while adsorbed molecules mostly desorb again. None is given where they would mostly fill the site.", "rates": [{"celsius": 300, "log10_per_second": {"r²SCAN+rVV10": null, "HSE06-D3(BJ)": 3.3, "rev-vdW-DF2": 4.4, "RPBE": -0.7}}, {"celsius": 400, "log10_per_second": {"r²SCAN+rVV10": 4.8, "HSE06-D3(BJ)": 3.2, "rev-vdW-DF2": 4.1, "RPBE": -0.2}, "spread_in_decades": 1.6}]}, {"of": "From the adsorbed complex over saddle 2. The molecule can desorb instead, so this doesn't rank gases by how readily they react.", "rates": [{"celsius": 100, "log10_per_second": {"r²SCAN+rVV10": -0.2, "HSE06-D3(BJ)": -1.7, "rev-vdW-DF2": 0.9, "RPBE": 0.5}, "spread_in_decades": 2.6}, {"celsius": 200, "log10_per_second": {"r²SCAN+rVV10": 2.6, "HSE06-D3(BJ)": 1.5, "rev-vdW-DF2": 3.5, "RPBE": 3.2}, "spread_in_decades": 2.0}, {"celsius": 300, "log10_per_second": {"r²SCAN+rVV10": 4.5, "HSE06-D3(BJ)": 3.6, "rev-vdW-DF2": 5.3, "RPBE": 5.0}, "spread_in_decades": 1.7}, {"celsius": 400, "log10_per_second": {"r²SCAN+rVV10": 5.9, "HSE06-D3(BJ)": 5.0, "rev-vdW-DF2": 6.5, "RPBE": 6.3}, "spread_in_decades": 1.5}]}, {"of": "Backwards from the path's end over saddle 2. The molecule can desorb instead, so this doesn't rank gases by how readily they react.", "rates": [{"celsius": 100, "log10_per_second": {"r²SCAN+rVV10": -10.2, "HSE06-D3(BJ)": -10.3, "rev-vdW-DF2": null, "RPBE": null}}]}]}, "notes": ["Where two minima follow each other on the path, the saddle between them wasn't located. They can differ in conformation or in bonding.", "A separate search over sites and conformers found no product of this equation alone that lies more than 0.05 eV below this path's.", "HSE06-D3(BJ)'s exact exchange is on VASP's coarser grid (PRECFOCK = Fast). "], "states": {"about": "All of these are r²SCAN+rVV10's, unless a key names another method. An atom's number is its place in the cell, and a bonded neighbour is any atom within about 1.3 times the sum of the covalent radii, which at a saddle can be a mere contact. Energies count from the surface before the step, with any arriving gas far away. An imaginary wavenumber is from DFT's curvature along a direction that the optimiser's model gave, so its size is roughly a lower limit. Stiff vibrations are the harmonic ones above 1300 cm⁻¹, of the atoms around the reacting bonds alone. A slab's gap and edges are those of the whole thin slab at its k-points, surface states and underside included, so they aren't the material's own. Where a molecule has no bound empty level, its LUMO is a state of its box. The dipole is the whole cell's, and is positive where its positive end is on top. Bader's charges are from VASP's smooth valence density, in basins that critic2 found, and in tests lay up to 0.23 e from those of our DFT code (about 6% of Si's, and 10% of H's). ", "in_order": [{"state": "the surface before the step", "is": "a minimum", "lengths_Å": {"Si126–H129": 1.72, "Hf107–H129": 2.01}, "stiff_vibrations_per_cm": [1324, 1352, 1482, 1671, 2199], "bonded_neighbours_Å": {"Hf107": "H129 2.01, O96 2.01, O83 2.08, O85 2.14, O116 2.15, O114 2.18, O109 2.22", "Si126": "H128 1.48, H127 1.61, H129 1.72, O121 1.64, O109 1.71, Hf97 2.91", "H129": "Si126 1.72, Hf107 2.01"}, "bader_charges_e": {"Hf107": 2.61, "Si126": 2.93, "H129": -0.65}, "gap_eV": {"r²SCAN+rVV10": 4.39, "HSE06-D3(BJ)": 5.31}, "band_edges_from_the_vacuum_eV": {"r²SCAN+rVV10": {"highest_filled": -6.79, "lowest_empty": -2.4}, "HSE06-D3(BJ)": {"highest_filled": -7.33, "lowest_empty": -2.02}}, "dipole_e_Å": -0.15}, {"state": "the arriving gas", "is": "a molecule of H₂O", "lengths_Å": {"O130–H131": 0.96}, "stiff_vibrations_per_cm": [1629, 3778, 3882], "bonded_neighbours_Å": {"O130": "H131 0.96, H132 0.96", "H131": "O130 0.96"}, "bader_charges_e": {"O130": -1.25, "H131": 0.62}, "homo_lumo_gap_eV": {"r²SCAN+rVV10": 7.19, "HSE06-D3(BJ)": 7.95}}, {"state": "the adsorbed complex", "is": "a minimum off the path, the lowest that was found with the gas whole, which may lie at another site", "energy_eV": -1.43, "lengths_Å": {"O130–H131": 1.01, "O130–Hf102": 2.28, "H131–O122": 1.64}, "stiff_vibrations_per_cm": [1325, 1358, 1489, 1658, 1664, 2190, 2908, 3718], "bonded_neighbours_Å": {"Hf102": "O81 2.05, O114 2.08, O104 2.12, O96 2.14, O110 2.16, O90 2.23, O130 2.28", "O122": "H124 0.96, Hf98 2.08", "O130": "H132 0.97, H131 1.01, Hf102 2.28", "H131": "O130 1.01"}, "bader_charges_e": {"Hf102": 2.67, "O122": -1.3, "O130": -1.32, "H131": 0.68, "sum over the atoms from the gas": 0.02}, "gap_eV": {"r²SCAN+rVV10": 4.43, "HSE06-D3(BJ)": 5.33}, "dipole_e_Å": -0.02, "other_bonds_since_the_reactants": "Hf102–O130 formed"}, {"state": "the path's start", "is": "a minimum", "energy_eV": -0.79, "lengths_Å": {"H131–H129": 2.33, "Si126–O130": 3.78, "O130–H131": 0.96, "Si126–H129": 1.71, "Hf107–H129": 2.04}, "other_bonds_since_the_reactants": "Hf107–O130 formed"}, {"state": "saddle 1", "is": "a saddle", "energy_eV": -0.74, "lengths_Å": {"H131–H129": 2.62, "Si126–O130": 3.76, "O130–H131": 0.96, "Si126–H129": 1.97, "Hf107–H129": 2.03}, "angles_deg": {"O130–H131–H129": 78, "Si126–H129–H131": 94, "Hf107–H129–H131": 76, "H131–O130–Si126": 60, "H129–Si126–O130": 40}, "stiff_vibrations_per_cm": [1325, 1635, 1919, 2203, 2992, 3796], "bonded_neighbours_Å": {"Hf107": "H129 2.03, O96 2.04, O83 2.16, O85 2.18, O114 2.18, O116 2.20, O109 2.28, O130 2.36", "Si126": "H128 1.48, H127 1.54, O121 1.62, O109 1.68, Hf97 2.84", "H129": "Hf107 2.03", "O130": "H131 0.96, H132 1.00, Hf107 2.36", "H131": "O130 0.96"}, "bader_charges_e": {"Hf107": 2.63, "Si126": 2.91, "H129": -0.6, "O130": -1.33, "H131": 0.66}, "gap_eV": {"r²SCAN+rVV10": 4.3, "HSE06-D3(BJ)": 5.21}, "dipole_e_Å": 0.21}, {"state": "intermediate 1", "is": "a minimum", "energy_eV": -0.82, "lengths_Å": {"H131–H129": 2.99, "Si126–O130": 3.78, "O130–H131": 0.96, "Si126–H129": 2.36, "Hf107–H129": 2.09}, "other_bonds_since_the_reactants": "Hf97–H129 and Hf107–O130 formed, and Hf100–H127 parted"}, {"state": "intermediate 2", "is": "a minimum", "energy_eV": -0.68, "lengths_Å": {"H131–H129": 2.21, "Si126–O130": 3.48, "O130–H131": 0.97, "Si126–H129": 2.44, "Hf107–H129": 2.17}, "other_bonds_since_the_reactants": "Hf97–H129 and Hf107–O130 formed, and Hf100–H127 parted"}, {"state": "saddle 2", "is": "a saddle", "energy_eV": -0.31, "lengths_Å": {"H131–H129": 1.01, "Si126–O130": 3.15, "O130–H131": 1.24, "Si126–H129": 2.63, "Hf107–H129": 2.77}, "angles_deg": {"O130–H131–H129": 163, "Si126–H129–H131": 81, "Hf107–H129–H131": 59, "H131–O130–Si126": 56, "H129–Si126–O130": 44}, "imaginary_wavenumber_per_cm": 838, "stiff_vibrations_per_cm": [1376, 1539, 1717, 2115, 2256, 3785], "bonded_neighbours_Å": {"Hf107": "O96 1.99, O83 2.11, O130 2.14, O85 2.16, O116 2.16, O114 2.19, O109 2.38", "Si126": "H128 1.47, H127 1.50, O121 1.61, O109 1.67, Hf97 2.92", "H129": "Hf97 2.20", "O130": "H132 0.96, H131 1.24, Hf107 2.14", "H131": "O130 1.24"}, "bader_charges_e": {"Hf107": 2.68, "Si126": 2.93, "H129": -0.47, "O130": -1.25, "H131": 0.42}, "gap_eV": {"r²SCAN+rVV10": 4.27, "HSE06-D3(BJ)": 5.24}, "dipole_e_Å": 0.1, "other_bonds_since_the_reactants": "Hf97–H129 and Hf107–O130 formed"}, {"state": "the path's end", "is": "a minimum", "energy_eV": -1.92, "lengths_Å": {"H131–H129": 0.75, "Si126–O130": 1.78, "O130–H131": 4.35, "Si126–H129": 4.81, "Hf107–H129": 6.22}, "stiff_vibrations_per_cm": [1347, 1707, 2116, 3817, 4237], "bonded_neighbours_Å": {"Hf107": "O96 2.02, O83 2.07, O85 2.14, O116 2.16, O130 2.18, O114 2.20, O109 2.24", "Si126": "H128 1.50, H127 1.59, O121 1.64, O130 1.78, O109 1.79", "H129": "H131 0.75", "O130": "H132 0.96, Si126 1.78, Hf107 2.18", "H131": "H129 0.75"}, "bader_charges_e": {"Hf107": 2.68, "Si126": 3.02, "H129": -0.04, "O130": -1.42, "H131": 0.05}, "gap_eV": {"r²SCAN+rVV10": 4.56, "HSE06-D3(BJ)": 5.53}, "dipole_e_Å": 0.07, "other_bonds_since_the_reactants": "Hf107–O130 formed"}, {"state": "the surface after the step", "is": "a minimum", "lengths_Å": {"Si126–O130": 1.79}, "stiff_vibrations_per_cm": [1357, 1697, 2125, 3817], "bonded_neighbours_Å": {"Hf107": "O96 2.02, O83 2.07, O85 2.15, O116 2.16, O130 2.18, O114 2.20, O109 2.23", "Si126": "H128 1.50, H127 1.59, O121 1.64, O109 1.79, O130 1.79", "O130": "H132 0.96, Si126 1.79, Hf107 2.18"}, "bader_charges_e": {"Hf107": 2.68, "Si126": 3.02, "O130": -1.42}, "gap_eV": {"r²SCAN+rVV10": 4.53, "HSE06-D3(BJ)": 5.5}, "band_edges_from_the_vacuum_eV": {"r²SCAN+rVV10": {"highest_filled": -6.7, "lowest_empty": -2.17}, "HSE06-D3(BJ)": {"highest_filled": -7.29, "lowest_empty": -1.79}}, "dipole_e_Å": 0.01, "other_bonds_since_the_reactants": "Hf107–O130 formed"}, {"state": "the leaving gas", "is": "a molecule of H₂", "lengths_Å": {"H131–H129": 0.74}, "stiff_vibrations_per_cm": [4388], "bonded_neighbours_Å": {"H129": "H131 0.74", "H131": "H129 0.74"}, "bader_charges_e": {"H129": 0.0, "H131": 0.0}, "homo_lumo_gap_eV": {"r²SCAN+rVV10": 10.86, "HSE06-D3(BJ)": 11.46}}]}, "structures": {"about": "Positions in Å of the reacting groups and the atoms that hold them, with the vacuum along +z. The slab is periodic in its plane, so two bonded atoms may be printed a cell apart. The minima and saddles are r²SCAN+rVV10's.", "the path's start": "O83 0.38 9.94 13.64; O85 -2.39 10.88 13.98; O96 0.67 12.48 14.77; Hf97 -3.68 9.33 14.74; Hf107 -0.60 10.98 15.25; O109 -1.37 8.87 15.35; O114 -1.71 12.83 15.47; O116 1.14 9.98 16.10; O121 -3.55 8.74 16.70; Si126 -1.93 8.78 16.95; H127 -1.56 7.23 16.94; H128 -1.36 8.97 18.31; H129 -1.85 10.48 16.79; O130 -0.05 12.03 17.33; H131 -0.24 11.52 18.12; H132 0.93 12.26 17.32", "saddle 1": "O83 0.35 9.90 13.64; O85 -2.37 10.87 13.95; O96 0.65 12.47 14.78; Hf97 -3.66 9.36 14.79; Hf107 -0.63 10.96 15.26; O109 -1.36 8.81 15.45; O114 -1.70 12.85 15.47; O116 1.14 9.97 16.09; O121 -3.60 8.60 16.72; Si126 -2.00 8.67 17.00; H127 -1.55 7.20 17.16; H128 -1.43 9.26 18.22; H129 -2.18 10.57 16.51; O130 -0.13 11.91 17.36; H131 -0.27 11.34 18.12; H132 0.84 12.17 17.34", "saddle 2": "O83 0.31 9.81 13.65; O85 -2.36 10.82 13.98; O96 0.66 12.46 14.71; Hf97 -3.67 9.36 14.89; Hf107 -0.57 10.97 15.18; O109 -1.45 8.82 15.71; O114 -1.68 12.84 15.44; O116 1.19 10.08 16.07; O121 -3.70 8.35 16.78; Si126 -2.14 8.31 17.14; H127 -1.59 6.91 17.25; H128 -1.74 9.02 18.37; H129 -2.99 10.71 16.50; O130 -0.97 11.23 17.26; H131 -2.15 10.97 16.99; H132 -0.60 10.57 17.86", "the path's end": "O83 0.36 9.89 13.61; O85 -2.39 10.90 13.95; O96 0.65 12.47 14.75; Hf97 -3.67 9.31 14.73; Hf107 -0.60 10.93 15.13; O109 -1.50 8.90 15.37; O114 -1.68 12.80 15.54; O116 1.15 10.09 16.07; O121 -3.60 8.76 16.69; Si126 -2.00 8.76 17.09; H127 -1.40 7.29 16.98; H128 -1.91 8.70 18.58; H129 -6.40 10.68 17.38; O130 -1.45 10.45 17.08; H131 -5.80 10.25 17.23; H132 -1.47 10.96 17.90"}, "notes_on_the_results": {"doubts": ["The path's start lies 0.64 eV above the adsorbed complex. No path up to it was converged, so a higher saddle may lie there. Or a much easier way may start from that complex.", "In the adsorbed complex, from which the barrier counts, the gas is bonded to Hf102 and not to the reacting site. It binds there by 1.43 eV in r²SCAN+rVV10, so much of that value may be its release, and not the reaction's own barrier.", "DFT gives the path's end an imaginary vibration, of 204i cm⁻¹, so it may be no true minimum."]}, "run_times": ["search for the lowest product with the learned potential PET-MAD and D3(BJ), 2 runs (132 to 151 atoms): 424 to 716 s each on 16 vCPUs (AMD EPYC, Intel Xeon).", "first guesses at the step's saddles with the learned potential PET-MAD and D3(BJ), 2 runs (132 to 151 atoms): 597 to 742 s each on 16 vCPUs (AMD EPYC).", "relaxations with a learned potential, and not DFT, 3 runs (129 to 132 atoms): 39 to 68 s each on one shared H100.", "checks of the proposed structures with the learned potential PET-MAD and D3(BJ), 3 runs (132 to 151 atoms): 54 to 342 s each on 8 vCPUs (AMD EPYC).", "r²SCAN+rVV10 relaxation in VASP, with the learned potential PET-MAD choosing the steps, 14 runs (126 to 132 atoms): 475 to 794 s each on 32 vCPUs (AMD EPYC, Intel Xeon).", "r²SCAN+rVV10 single point in VASP, after a rough start in RPBE, 20 runs (126 to 132 atoms): 358 to 844 s each on 32 vCPUs (AMD EPYC, Intel Xeon).", "r²SCAN+rVV10 relaxation of a molecule in VASP, with the learned potential PET-MAD choosing the steps, 3 runs (2 to 25 atoms): 62 to 618 s each on 8 vCPUs (AMD EPYC, Intel Xeon).", "r²SCAN+rVV10 single point of a molecule in VASP, after a rough start in RPBE, 3 runs (2 to 25 atoms): 86 to 354 s each on 8 vCPUs (AMD EPYC, Intel Xeon).", "search for the step's paths with the learned potential PET-MAD and D3(BJ) (132 atoms): 7,772 s on 16 vCPUs (AMD EPYC).", "searches for saddles and their ends with a learned potential, and not DFT, 3 runs (132 atoms): 35 to 637 s each on one shared H100.", "turning groups about their bonds, with no energies: 4 s on 4 vCPUs (AMD EPYC).", "r²SCAN+rVV10 search for saddles and their ends in VASP, with the learned potential PET-MAD choosing the steps (132 atoms): 11,254 s on 32 vCPUs (AMD EPYC).", "rev-vdW-DF2 single point of a molecule in VASP, after a rough start in RPBE, 2 runs (2 to 3 atoms): 31 to 44 s each on 8 vCPUs (AMD EPYC).", "RPBE single point of a molecule in VASP, after a rough start in RPBE, 2 runs (2 to 3 atoms): 17 to 26 s each on 8 vCPUs (AMD EPYC).", "HSE06-D3(BJ) single point of a molecule in VASP, after a rough start in RPBE, 2 runs (2 to 3 atoms): 24 to 25 s each on 8 vCPUs (AMD EPYC).", "rev-vdW-DF2 single point in VASP, after a rough start in RPBE, 6 runs (129 to 132 atoms): 230 to 669 s each on 16 vCPUs (AMD EPYC, Intel Xeon).", "RPBE single point in VASP, after a rough start in RPBE, 6 runs (129 to 132 atoms): 207 to 589 s each on 16 vCPUs (AMD EPYC, Intel Xeon).", "HSE06-D3(BJ) single point in VASP, after a rough start in RPBE, 6 runs (129 to 132 atoms): 1,419 to 2,246 s each on 32 vCPUs (AMD EPYC, Intel Xeon).", "r²SCAN+rVV10 force constants by finite differences in VASP, 6 runs (129 to 132 atoms): 7,049 to 7,954 s each on 32 vCPUs (AMD EPYC, Intel Xeon).", "r²SCAN+rVV10 force constants by finite differences in VASP, 2 runs (2 to 3 atoms): 342 to 363 s each on 8 vCPUs (AMD EPYC)."]}